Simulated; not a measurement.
{"formula": "Sr3PdAl3Si2", "space_group": "P-62m", "property": "optical response and colour of a metal", "method": {"name": "r²SCAN", "program": "dft", "known_error": "In our tests on 21 metals, its reflectance near 633 nm missed the measured one by 4 percentage points in the median, but by 19 to 28 in copper, TiN and AuAl₂, and in an earlier test by 38 in VN."}, "notes": ["The spectrum is that of independent particles, without local fields or spin–orbit coupling. The free electrons' damping isn't calculated, but taken as 0.1 eV. The transitions between bands are smeared by 0.1 eV, and their lifetimes, which would smooth peaks and dips, are left out.", "A reflectance is a flat surface's at normal incidence, and the colour is that of its mirror reflection in daylight. They and ε are means over polarisations. The film is free-standing and has that mean ε, and the sunlight is AM1.5G. The sphere is far smaller than the wavelength, and a value for a range is a mean over photon energy. The dip is the lowest clear local minimum from 390 to 750 nm, and its place is only rough.", "The lowest plasmon is taken as the first energy at which ε₁ rises through zero with an ε₂ under 2, or under 5 if that zero is sharp. The strongest peak of energy loss can lie far higher. Over 8 eV ε₁ often grazes zero, so the plasmon can be many eV wide, and another zero could have counted. Its energy hasn't been tested against measurement."], "values": {"unscreened_plasma_energy_of_free_electrons_eV": 2.86, "least_unscreened_plasma_energy_over_polarisations_eV": 1.81, "polarisation_of_plasmon_and_onset": "across c", "lowest_plasmon_eV": 13.0, "interband_onset_eV": null, "reflectance_percent": {"450 nm": 46, "550 nm": 55, "633 nm": 55, "650 nm": 54}, "permittivity_at_633_nm": {"ε1": 4.0, "ε2": 26}, "dip_in_reflectance": {"wavelength_nm": 440, "reflectance_percent": 46}, "interband_ε2": {"0.5 eV": 12, "0.75 eV": 21, "1 eV": 30, "1.25 eV": 28, "1.5 eV": 19, "2 eV": 25, "3 eV": 13, "5 eV": 5.4}, "colour_CIELAB": {"L*": 79, "a*": -2, "b*": 7, "C*": 7}, "sunlight_absorbed_by_an_opaque_piece_percent": 48, "daylight_through_a_10_nm_film_percent": 21, "width_of_hyperbolic_range_eV": 0.06, "absorption_of_a_small_sphere_in_water_um2_per_um3": {"400 to 700 nm": 16, "700 to 1350 nm": 5.0}, "mean_interband_ε2_from_800_to_2500_nm": 24}, "structure": {"cell": {"a": 7.139, "c": 4.613}, "sites": [["Sr", "3f", 0.4238, 0, 0], ["Pd", "1a", 0, 0, 0], ["Al", "3g", 0.7704, 0, 0.5], ["Si", "2d", "1/3", "2/3", 0.5]], "relaxed_in": "r²SCAN", "starting_structure": "a calculated one from the Alexandria database"}, "ground_state": {"method": "r²SCAN", "program": "dft", "energy_above_hull_meV_per_atom": 116, "magnetic_order": "none"}, "notes_on_the_results": {"notes": ["The free electrons' plasma energy is 2.86 eV (3.3 across c and 1.8 along c). The plasmon is given for light polarised across c, where the crystal conducts best. That polarisation's ε₁ first rises through zero at 0.56 eV, but with an ε₂ of 16 that is too damped to count as a plasmon. The lowest zero that is sharp, or has little loss, is the plasmon at 13.00 eV.", "Up to 8 eV, the mean ε₂ of the transitions between bands has local peaks of 30 at 1.3 eV and 26 at 2.0 eV. For light polarised across c, the ε₂ of the transitions between bands is already over 1 at 0.3 eV, the lowest energy that is looked at, so no onset is given. A clear window, in which it stays under 1 just above the plasmon, is looked for only where the plasmon lies under 5 eV.", "At 633 nm, depending on the polarisation, it reflects 57% across c and 52% along c, a contrast of 6 points by the unrounded values.", "The absorption of a small sphere of it in water has no strong, clear peak between 0.5 and 5 eV, but rises to 108 μm² per μm³ by 5 eV. The sphere's plasmon needs ε₁ near −3.5 and a small ε₂.", "From 0.38 eV to 0.44 eV the crystal is hyperbolic: ε₁ is negative for one polarisation and positive for another, and in both larger in size than ε₂. The loss matters least at 0.39 eV, where ε is −36 + 27i across c and 18 + 13i along c. Its lower end is set by the positive ε₁, and just beyond it ε is 14 + 14i along c. Its upper end is set by the negative ε₁, and just beyond it ε is −19 + 21i across c."]}, "run_times": {"this_property": ["r²SCAN single point with independent-particle optics (9 atoms, 360 k-points, 111 bands, k·p interpolation between the k-points): 59 s on 4 vCPUs (AMD EPYC)."]}}